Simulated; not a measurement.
{"formula": "ZrTi2Ga5", "space_group": "I4/mmm", "property": "Bader charges", "method": {"name": "r²SCAN, with Bader's analysis of the density", "program": "our DFT code", "known_error": "In our tests on over 100 crystals, our DFT code's and VASP's mean charges of an element differed by 0.01 e in the median, and by about 0.3 e at most, in perchlorates, where our DFT code's match a calculation with all the electrons."}, "notes": ["Sites are numbered by element in the order of the structure's list, and are given only where an element's atoms differ by 0.05 e or more.", "A Bader charge is not an oxidation state: in a salt it's usually smaller, and in an alloy it also counts how the atoms share the space.", "Our own script averages the atoms' charges, and gives any maximum of the density on a bond between two like atoms of a non-metal or metalloid to those atoms.", "Electrons between the atoms, as in an electride, count as an atom's unless the density has a maximum there."], "values": {"mean_charges_e": {"Zr": 1.28, "Ti": 0.93, "Ga": -0.63}, "charges_of_unlike_sites_e": {"Ga1": -0.49, "Ga2": -0.67}, "mean_basin_volumes_Å3": {"Zr": 14.9, "Ti": 11.9, "Ga": 18.2}}, "structure": {"cell": {"a": 3.964, "c": 16.522}, "sites": [["Zr", "2a", 0, 0, 0], ["Ti", "4e", 0, 0, 0.2427], ["Ga", "2b", 0, 0, 0.5], ["Ga", "8g", 0, 0.5, 0.1321]], "relaxed_in": "r²SCAN", "starting_structure": "a calculated one from the Alexandria database"}, "ground_state": {"method": "r²SCAN", "program": "our DFT code", "energy_above_hull_meV_per_atom": 17, "magnetic_order": "none"}, "run_times": {"this_property": ["Our DFT code, r²SCAN single point with Bader charges (8 atoms, 675 k-points): 22 s on 4 vCPUs (AMD EPYC)."]}}